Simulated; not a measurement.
{"formula": "Cs3Na2PuCl9", "space_group": "P-3m1", "property": "relaxed structure and formation energy", "method": {"name": "r²SCAN+rVV10", "program": "dft", "known_error": "On compounds of Pa to Cm in our tests, with or without rVV10, it missed over 50 measured formation enthalpies by 0.07 to 0.08 eV per atom and 147 volumes by 2.2% on average."}, "notes": ["A learned potential took the relaxation's first steps, and DFT finished it. No distortion of lower symmetry was looked for, except any that an order of spins or orbitals brings, so the crystal may be unstable against one.", "The values with spin–orbit coupling rest on a further run, with no atom moved and the spins started along c. All the others leave it out. With Pa to Cm we haven't tested the coupling's effect on the formation energy against measurement, and it can differ much between functionals and between programs.", "The hull is built from a list of measured and predicted phases of these elements, in the same method. Most of those were relaxed by a learned potential and then loosely by DFT, which in a few left the potential's cell as it was.", "In our tests the cohesive energies of Th to Cm missed by up to 1 eV per atom.", "The density takes Pu's mass number as 244.", "A label such as Cs1 counts that element's sites, in the structure's order.", "The formation energy is relative to bcc Cs, bcc Na, distorted δ-Pu (not its usual form, antiferromagnetic in r²SCAN+rVV10, unlike the real metal) and Cl₂ molecules.", "Our list of phases has no other structure of this formula, so none was compared.", "A partly filled 5f shell has several states in r²SCAN, and a calculation can end in one that is up to 0.1 eV per atom above the lowest, with another gap and another ranking of the magnetic orders.", "The moments on plutonium are the spins alone, without the orbital moment, which opposes the spin and is usually as large or larger. The real moments on plutonium, and their order, may be quite different, or they may vanish.", "Plutonium has no stable isotope, so this crystal is radioactive.", "Its two gaps alone don't show whether spin–orbit coupling has inverted the bands.", "r²SCAN+rVV10 can choose the wrong magnetic order, or give one to a crystal that really has none."], "caution": "Some of these results are doubtful; see the notes after them.", "values": {"formation_energy_eV_per_atom": -2.263, "energy_above_hull_meV_per_atom": 35, "cohesive_energy_eV_per_atom": 3.6, "band_gap_eV": 0.43, "gap_is_direct": true, "least_direct_gap_eV": 0.43, "density_g_per_cm3": 3.62, "volume_Å3_per_atom": 30.79, "magnetic_order": "ferromagnetic", "kind_of_order_is_decided_in_this_method": false, "net_moment_μB_per_formula_unit": 4.0, "formation_energy_with_spin_orbit_eV_per_atom": -2.273, "band_gap_with_spin_orbit_eV": 0.6, "dimensions_of_bonding": 3, "is_polar": false, "nearest_neighbours_Å": {"Pu–Cl": 2.59, "Na–Cl": 2.6, "Cs–Cl": 3.44}, "neighbours": {"Cs1": "12 Cl (6 at 3.76 and 6 at 3.83 Å) [CsCl₁₂ cuboctahedron]", "Cs2": "12 Cl (3 at 3.44, 6 at 3.80 and 3 at 4.20 Å) and 1 Na at 4.09 Å [CsCl₁₂ cuboctahedron]", "Na": "6 Cl (3 at 2.60 and 3 at 2.85 Å) [NaCl₆ octahedron, angles 85 to 93°]", "Pu": "6 Cl at 2.59 Å [PuCl₆ octahedron]", "Cl1": "2 Na at 2.60 Å (180° apart) and 4 Cs (2 at 3.44 and 2 at 3.76 Å)", "Cl2": "1 Pu at 2.59 Å, 1 Na at 2.85 Å and 4 Cs (2 at 3.80, 1 at 3.83 and 1 at 4.20 Å)"}, "lowest_mixture_of_other_formulas": [{"formula": "Cs2PuCl6", "space_group": "P-3m1", "share_of_atoms": 0.6, "formation_energy_eV_per_atom": -2.354, "structure_is_from": "the Materials Project"}, {"formula": "NaCl", "space_group": "Fm-3m", "share_of_atoms": 0.267, "formation_energy_eV_per_atom": -2.147, "structure_is_from": "the Materials Project"}, {"formula": "CsCl", "space_group": "Pm-3m", "share_of_atoms": 0.133, "formation_energy_eV_per_atom": -2.341, "structure_is_from": "the Materials Project"}], "energy_above_that_mixture_meV_per_atom": 35}, "structure": {"cell": {"a": 7.521, "c": 9.43}, "sites": [["Cs", "1a", 0, 0, 0], ["Cs", "2d", "1/3", "2/3", 0.2828], ["Na", "2d", "1/3", "2/3", 0.8486], ["Pu", "1b", 0, 0, 0.5], ["Cl", "3e", 0.5, 0, 0], ["Cl", "6i", 0.1618, 0.8382, 0.6604]], "relaxed_in": "r²SCAN+rVV10", "before_relaxation": {"source": "a calculated one from the Alexandria database", "space_group": "P-3m1", "cell": {"a": 7.785, "c": 9.665}, "sites": [["Cs", "1a", 0, 0, 0], ["Cs", "2d", "1/3", "2/3", 0.2758], ["Na", "2d", "1/3", "2/3", 0.8527], ["Pu", "1b", 0, 0, 0.5], ["Cl", "3e", 0.5, 0, 0], ["Cl", "6i", 0.1578, 0.8422, 0.6551]]}}, "notes_on_the_results": {"notes": ["Another state ties with parallel spins, which are shown by convention.", "Through its 6 Cl, Na shares corners with 3 Na (Na–Cl–Na 180°) and 3 Pu. Through its 6 Cl, Pu shares corners with 6 Na. That count leaves out Cs.", "The magnetic order is undecided, since the lowest states are too close to rank with confidence. The spins lie 7.5 Å or more apart and hardly couple, so they would be paramagnetic at all but the lowest temperatures.", "The band gap is direct, at A. Both edges of the gap belong to the majority spin. The valence bands are as high at Γ, to within 0.01 eV. r²SCAN puts the filled 5f levels of plutonium too high and the empty ones too low, so the real gap may be much wider than r²SCAN's, as it was by 1.5 to 2 eV in our tests of three dioxides."]}, "run_times": {"relaxation_and_ground_state": ["The learned potential PET-OMat, first guess at the structure, which DFT may not use (15 atoms): 7 s on 4 vCPUs (AMD EPYC).", "r²SCAN+rVV10 single point, 2 runs (15 atoms, spin-polarised): 60 s (48 k-points, light settings) and 94 s (18 k-points) on 4 vCPUs (Intel Xeon).", "r²SCAN+rVV10 single point, 7 runs (spin-polarised): from 25 s (15 atoms, 4×4×4 k-mesh, light settings) to 3.1 min (30 atoms, 72 k-points) on 16 vCPUs (Intel Xeon), summing to 8.5 min.", "r²SCAN+rVV10 relaxation (15 atoms, 36 k-points, spin-polarised, 6 steps): 1.8 min on 16 vCPUs (Intel Xeon).", "r²SCAN+rVV10 single point with band energies, 3 runs (15 atoms, spin-polarised): from 34 s (144 k-points, bands at 38 k-points) to 73 s (144 k-points, bands at 8 k-points) on 16 vCPUs, summing to 2.5 min.", "r²SCAN+rVV10+SOC single point with band energies, 2 runs (15 atoms, 36 k-points): 83 s (bands at 7 k-points) and 9.2 min (with a search for the band edges over many further k-points) on 16 vCPUs.", "Together these used 6.4 vCPU-hours."]}}